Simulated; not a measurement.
{"formula": "Li4CeY3S8", "space_group": "R-3m", "property": "refractive index and optical absorption", "method": {"name": "r²SCAN by independent particles, moved to HSE06's gap, without excitons, local fields, phonons or spin–orbit coupling", "program": "dft", "known_error": "We have no test on magnets, and in our tests on 54 other crystals with direct gaps over 1.2 eV, it missed the refractive index measured below the gap by 3% on average."}, "notes": ["Spin–orbit coupling, which is left out, splits a partly filled f shell, and may change the gap and this spectrum markedly.", "The onsets share the error of HSE06's gap. We have no test on such magnets, and in our tests on 44 magnetic insulators of 3d metals HSE06 missed the measured gap by 0.7 eV on average.", "The remaining notes are on the crystal's structure and ground state.", "r²SCAN leaves the 4f electron of trivalent Ce at the Fermi level, which can make an insulator a metal. A partly filled 4f shell has several states in r²SCAN, and a calculation can end in one that is up to 0.1 eV per atom above the lowest.", "Beside the open 4f shell of trivalent Ce, Eu or Yb, the gap in r²SCAN usually opens at the 4f levels, and was 4 to 8 times too narrow in our tests on five oxides.", "r²SCAN can choose the wrong magnetic order, or give one to a crystal that really has none."], "caution": "Some of these results are doubtful; see the notes after them.", "structure": {"cell": {"a": 7.916, "c": 18.549}, "sites": [["Li", "3a", 0, 0, 0], ["Li", "9e", 0.5, 0, 0], ["Ce", "3b", 0, 0, 0.5], ["Y", "9d", 0.5, 0, 0.5], ["S", "6c", 0, 0, 0.2496], ["S", "18h", 0.1622, 0.8378, 0.0827]], "relaxed_in": "r²SCAN", "starting_structure": "a calculated one from the Alexandria database"}, "values": {"refractive_index_at_long_wavelengths": 2.15, "electronic_permittivity": 4.62, "refractive_index_at_589_nm": 2.21, "refractive_index_at_589_nm_by_polarisation": {"across c": 2.25, "along c": 2.15}, "birefringence_at_long_wavelengths": 0.08, "birefringence_at_589_nm": 0.094, "abbe_number": null, "onset_of_direct_absorption_at_1_per_μm_eV": 2.97, "onset_above_band_gap_eV": 0.43, "onset_of_direct_absorption_at_10_per_μm_eV": 5.36, "direct_absorption_at_589_nm_per_μm": 0, "efficiency_of_an_ideal_solar_cell_0.5_μm_thick_by_direct_absorption_percent": 5.9}, "ground_state": {"method": "r²SCAN", "program": "dft", "energy_above_hull_meV_per_atom": 15, "magnetic_order": "ferromagnetic", "kind_of_order_is_decided_in_this_method": false}, "notes_on_the_results": {"notes": ["Every transition is moved up by 2.05 eV, which makes the least direct gap 2.54 eV, as in HSE06. That is also its band gap. The calculated cell is nearly 4 copies of a smaller one, whose bands it folds together, so the least direct gap here may be an indirect gap of that smaller cell.", "The transition across r²SCAN's least direct gap, at Γ in this cell's folded zone, is weak: its Kane energy 2|p|²/m is 0.04 eV, as a mean over polarisations (0.05 across c and 0.00 along c). That is summed over the 2 transitions within about 0.03 eV of the lowest. The first transition at that point whose mean Kane energy is 1 eV or more lies 2.83 eV higher.", "Direct absorption that is under 1 per μm, but can still matter in a thick piece, begins at the least direct gap of 2.54 eV.", "Some polarisation reaches 1 per μm at 2.84 eV, but from 4.17 to 5.19 eV none does, and only at 5.22 eV do they all. By axis, it is first reached at 2.84 eV across c and 5.19 eV along c. In between, the strongest absorption falls back to 0.25 per μm, at 4.68 eV.", "Up to 10 eV, the mean ε₂, smoothed by 0.1 eV, has peaks of 8.0 at 6.1 eV and 9.8 at 8.6 eV.", "The mean index rises by 0.0684 from 656 to 486 nm, for an Abbe number of 17.8, which doesn't count, since the crystal absorbs at or near those wavelengths.", "Sunlight (AM1.5G) offers 5.7 mA/cm² above the band gap of 2.54 eV, of which a film 500 nm thick on a mirror, with no reflection at its front, absorbs 2.9. With only the radiative loss of a perfect absorber with that gap, a film's efficiency would be 5.9%. That is as uncertain as the absorption near the edge.", "The shift exceeds the gap that it corrects, so the strength of the absorption near the edge is uncertain. Where that absorption is strong, the index is uncertain too, even at long wavelengths. In a magnet one shift for all transitions is crude, and those within an ion's own shell, which colour many such crystals, are missing. r²SCAN misplaces the f levels of Ce, so the transitions from or to them are unreliable.", "A weaker band lies below the main absorption, and the onset at 1 per μm may be either's.", "The remaining notes are on the crystal's structure and ground state.", "The magnetic order is undecided, since the lowest states are too close to rank with confidence. The spins lie 7.7 Å or more apart and hardly couple, so they would be paramagnetic at all but the lowest temperatures."]}, "run_times": {"this_property": ["HSE06 single point with band energies (16 atoms, 3×3×3 k-mesh, bands at 4 k-points, spin-polarised): 2.4 min on 16 vCPUs (Intel Xeon).", "r²SCAN single point with independent-particle optics, 2 runs (16 atoms, 128 k-points, spin-polarised): 27 s (1 k-point for the optics, 47 empty bands) and 11 min (91 empty bands, k·p interpolation between the k-points) on 16 vCPUs (Intel Xeon).", "Together these used 3.6 vCPU-hours."]}}